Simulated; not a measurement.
{"formula": "GeSbCl", "space_group": "P2/m", "property": "refractive index and optical absorption", "method": {"name": "r²SCAN+rVV10 by independent particles, moved to HSE06's gap, without excitons, local fields, phonons or spin–orbit coupling", "program": "dft", "known_error": "In our tests on 54 crystals with direct gaps over 1.2 eV, it missed the refractive index measured below the gap by 3% on average, while Abbe numbers were about a quarter too high, and absorption near the edge was often only half the measured."}, "notes": ["Local fields would lower the index and the absorption most for light polarised perpendicular to its layers. In our tests on four layered semiconductors, that index less the one within the layers was 0.2 to 0.6 too high, so a large birefringence may be half the real one, and a small one many times too small or of the wrong sign. If p, d or f levels of Sb form a band edge, spin–orbit coupling mixes them, which can shrink the spread between polarisations.", "The onsets share the error of HSE06's gap. In our tests on 31 oxides and halides of Zn, Cd, Ga, In, Ge, Sn or Sb, HSE06's gap was nearly always narrower than the measured one, by 0.55 eV on average.", "Coordinates of k are in the reciprocal axes of the conventional cell."], "caution": "Some of these results are doubtful; see the notes after them.", "structure": {"cell": {"a": 6.819, "b": 4.116, "c": 6.415, "beta": 91.61}, "sites": [["Ge", "2m", 0.1786, 0, 0.0132], ["Sb", "2n", 0.3564, 0.5, 0.8339], ["Cl", "2m", 0.227, 0, 0.3555]], "relaxed_in": "r²SCAN+rVV10", "starting_structure": "a calculated one from the Alexandria database"}, "values": {"refractive_index_at_long_wavelengths": 2.83, "electronic_permittivity": 8.01, "refractive_index_at_589_nm": 3.5, "refractive_index_at_589_nm_by_polarisation": {"nearly perpendicular to the ab plane": 2.68, "at 4° from a": 3.55, "along b": 4.11}, "birefringence_at_long_wavelengths": 0.64, "birefringence_at_589_nm": 1.43, "abbe_number": null, "onset_of_direct_absorption_at_1_per_μm_eV": 1.47, "onset_above_band_gap_eV": 0.22, "onset_of_direct_absorption_at_10_per_μm_eV": 2.32, "direct_absorption_at_589_nm_per_μm": 3.2, "efficiency_of_an_ideal_solar_cell_0.5_μm_thick_by_direct_absorption_percent": 25.1}, "ground_state": {"method": "r²SCAN+rVV10", "program": "dft", "energy_above_hull_meV_per_atom": 64, "magnetic_order": "none"}, "notes_on_the_results": {"notes": ["Every transition is moved up by 0.35 eV, which makes the least direct gap 1.31 eV, as in HSE06. The band gap in HSE06 is 1.25 eV, and without phonons nothing is absorbed between the two.", "The transition across r²SCAN+rVV10's least direct gap, at the zone-boundary point k = (0.5, 0.5, −0.5), is allowed: its Kane energy 2|p|²/m is 1.22 eV, as a mean over polarisations.", "Some polarisation reaches 1 per μm at 1.33 eV, and at 2.37 eV all of them do, a spread of 1.04 eV. The first polarisation lies along b and the last nearly perpendicular to the ab plane, 90° apart.", "Up to 8 eV, the mean ε₂, smoothed by 0.1 eV, has a peak of 12 at 3.5 eV.", "Light of 589 nm lies above the direct gap, so the index there is the real part of a complex one, which we haven't tested and which can change fast with the wavelength. The mean index rises by 0.2274 from 656 to 486 nm, for an Abbe number of 11.0, which doesn't count, since the crystal absorbs at or near those wavelengths.", "Sunlight (AM1.5G) offers 37.5 mA/cm² above the band gap of 1.25 eV, of which a film 500 nm thick on a mirror, with no reflection at its front, absorbs 28.8 by direct transitions. With only the radiative loss of a perfect absorber with that gap, a film's efficiency would be 25.1%.", "Spin–orbit coupling, which is left out, narrows the band gap by 0.10 eV, but hardly changes the least direct one.", "The remaining notes are on the crystal's structure and ground state.", "At its size, the gap in r²SCAN+rVV10 is typically 20 to 40% too narrow, by our tests, and can be under half the real one."]}, "run_times": {"this_property": ["HSE06 single point with band energies (6 atoms, 105 k-points, bands at 6 k-points): 21 s on 16 vCPUs (Intel Xeon).", "r²SCAN+rVV10 single point with independent-particle optics (6 atoms, 180 k-points, 69 bands, k·p interpolation between the k-points): 78 s on 4 vCPUs (Intel Xeon).", "r²SCAN+rVV10 single point with independent-particle optics (6 atoms, 180 k-points, 1 k-point for the optics, 11 empty bands): 38 s on 4 vCPUs (Intel Xeon).", "Together these used 13 vCPU-minutes."]}}